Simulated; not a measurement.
{"formula": "CdCr2O4", "space_group": "Fd-3m", "property": "the optical frequencies, with the atoms that move in each", "method": {"name": "lattice dynamics at Γ, starting from the crystal as relaxed in BEEF-vdW", "program": "VASP 6.6.1", "run_in": "BEEF-vdW", "as_run": ["VASP calculated the vibrations at Γ from displacements in BEEF-vdW, for the relaxed crystal, in its magnetic order and averaged over that order's domains."], "in_general": "The harmonic frequencies at the zone centre of the primitive cell are calculated in the ground state's own method and magnetic order, for a metal or an insulator. They leave out the longitudinal shift, anharmonicity and the rest of the zone, so they can't show that a crystal is stable. Against 15 or more crystals' measurements, r²SCAN's and HSE06's highest frequency was typically 2 or 3% off, more if soft. Our DFT code gives the force constants, or VASP the forces on displaced atoms, from which our own scripts take them. The scripts impose the crystal's symmetry and the acoustic sum rule, and find the modes."}, "notes": ["VASP calculated the vibrations at Γ from displacements in BEEF-vdW, for the relaxed crystal, in its magnetic order and averaged over that order's domains."], "values": {"lowest_optical_vibration_at_Γ_in_cm⁻¹": 124, "highest_vibration_at_Γ_without_the_longitudinal_shift_in_cm⁻¹": 639}, "structure": {"origin_choice": 2, "cell": {"a": 8.728}, "sites": [["Cd", "8a", 0.125, 0.125, 0.125], ["Cr", "16d", 0.5, 0.5, 0.5], ["O", "32e", 0.2689, 0.2689, 0.2689]], "relaxed_in": "BEEF-vdW", "starting_structure": "a measured one from the Crystallography Open Database"}, "notes_on_the_results": {"notes": ["Optical vibrations at Γ in cm⁻¹, each with the element that has the largest share of its kinetic energy: 124 (×3, 96% Cd), 138 (×3, 51% Cd), 191 (×3, 76% Cr), 269 (×2, 100% Cr), 328 (×3, 83% Cr), 369 (×3, 100% O), 378 (×3, 76% O), 406 (×2, 100% O), 414 (98% Cr), 418 (×3, 67% O), 420 (×2, 100% O), 452 (×3, 98% O), 548 (×3, 99% O), 553 (×3, 84% O), 612 (98% O), 639 (100% O). In a polar crystal these are the transverse frequencies.", "Each element's frequency in cm⁻¹, if one of its atoms moved in every primitive cell, all in step, with the other atoms held, as a root mean square over sites and directions: Cd 150, Cr 303 and O 451. The root mean square of all the frequencies at Γ, with the three acoustic ones as zero, is 381 cm⁻¹."]}, "run_times": {"this_calculation": ["VASP, BEEF-vdW forces in one displaced cell for Γ phonons, 11 runs (28 atoms, 75 k-points, spin-polarised): 19 to 45 min each on 16 vCPUs (AMD EPYC), summing to 4.5 h."]}}